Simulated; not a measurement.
{"formula": "Ag2Zn3Al3", "space_group": "C2/m", "property": "plasma frequency and Fermi velocity", "method": {"name": "r²SCAN", "program": "The DFT code and BoltzTraP2 26.3.1", "known_error": "In our tests on 28 metals, its plasma frequencies missed the measured ones by 13% in the median and were mostly too high, most of all in the magnets Fe and FeSn, at 1.7 and 2.6 times the measured."}, "notes": ["BoltzTraP2 interpolated the bands from 3365 irreducible k-points. The sums over the Fermi surface are at 300 K, without spin–orbit coupling. The plasma frequency is Drude's, unscreened. All electrons are taken to have one mean free path λ, which isn't calculated. Correlations that make electrons heavier are left out."], "values": {"plasma_frequency_eV": 6.99, "rms_fermi_velocity_1e5_m_per_s": 10.8, "resistivity_times_mean_free_path_1e-16_ohm_m2": 11.6, "lowest_plasma_frequency_eV": 4.86, "highest_plasma_frequency_eV": 8.23, "resistivity_times_mean_free_path_along_best_axis_1e-16_ohm_m2": 8.71, "resistivity_times_mean_free_path_along_worst_axis_1e-16_ohm_m2": 22.3}, "structure": {"cell": {"a": 11.823, "b": 4.776, "c": 5.023, "beta": 115.59}, "sites": [["Ag", "4i", 0.2504, 0, 0.1962], ["Zn", "2a", 0, 0, 0], ["Zn", "4i", 0.1204, 0, 0.5713], ["Al", "2d", 0, 0.5, 0.5], ["Al", "4i", 0.3741, 0, 0.8407]], "relaxed_in": "r²SCAN", "starting_structure": "a calculated one from the Alexandria database"}, "ground_state": {"method": "r²SCAN", "program": "dft", "energy_above_hull_meV_per_atom": 74, "magnetic_order": "none"}, "notes_on_the_results": {"notes": ["The plasma frequency is 8.23 eV along b, 7.44 at 3° from c and 4.86 at 3° from the normal to the bc plane, with a root mean square of 6.99. On their own k-mesh, these sums have 0.26 states per eV and atom at the Fermi level.", "The resistivity times λ is 8.71 × 10⁻¹⁶ Ω m² along b, 10.1 at 3° from c and 22.3 at 3° from the normal to the bc plane, with a harmonic mean of 11.6."]}, "run_times": {"this_property": ["r²SCAN single point with band energies, 8 runs (8 atoms, 360 k-points): from 6 s (bands at 320 k-points) to 20 s (bands at 1,145 k-points) on 16 vCPUs (AMD EPYC), summing to 85 s.", "BoltzTraP2, band interpolation and Boltzmann transport, 3 runs (8 atoms, 5 bands): from 11 s (172 irreducible k-points) to 14 s (1,145 irreducible k-points) on 4 vCPUs (AMD EPYC), summing to 36 s.", "BoltzTraP2, band interpolation and Boltzmann transport (8 atoms, 5 bands, 3,365 irreducible k-points): 34 s on 32 vCPUs (Intel Xeon).", "Together these used 43 vCPU-minutes."]}}